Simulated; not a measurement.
{"formula": "La3Zn2Ga", "space_group": "Cmmm", "property": "relaxed structure and formation energy", "method": {"name": "r²SCAN", "program": "our DFT code", "known_error": "On alloys and other crystals with few anions or none in our tests, it missed measured formation enthalpies by 0.05 eV per atom and volumes by 1.5% on average. Its competing phases and elements may have used any of our builds. Put on one zero, their energies agreed within 0.13 meV per atom in nine of ten, but about one magnetic run in fifty ended in another state."}, "notes": ["A learned potential took the relaxation's first steps, and DFT finished it. No distortion of lower symmetry was looked for, except any that an order of spins or orbitals brings, so the crystal may be unstable against one.", "The hull is built from a list of measured and predicted phases of these elements, in the same method. Most of those were relaxed by a learned potential and then loosely by DFT, which in a few left the potential's cell as it was.", "The states at the Fermi level are averaged over about 0.1 eV.", "A label such as La1 counts that element's sites, in the structure's order.", "The formation energy is relative to double hcp La, hcp Zn and α-Ga.", "Our list of phases has no other structure of this formula, so none was compared."], "structure": {"cell": {"a": 5.325, "b": 15.958, "c": 3.763}, "sites": [["La", "2a", 0, 0, 0], ["La", "4i", 0, 0.3354, 0], ["Zn", "4j", 0, 0.1711, 0.5], ["Ga", "2c", 0.5, 0, 0.5]], "relaxed_in": "r²SCAN", "before_relaxation": {"source": "a calculated one from the Alexandria database", "space_group": "Cmmm", "cell": {"a": 5.32, "b": 15.983, "c": 3.762}, "sites": [["La", "2a", 0, 0, 0], ["La", "4i", 0, 0.3348, 0], ["Zn", "4j", 0, 0.1695, 0.5], ["Ga", "2c", 0.5, 0, 0.5]]}}, "values": {"formation_energy_eV_per_atom": -0.426, "energy_above_hull_meV_per_atom": 28, "cohesive_energy_eV_per_atom": 3.35, "band_gap_eV": 0.0, "states_at_fermi_level_per_eV_per_atom": 1.14, "unenhanced_sommerfeld_coefficient_mJ_per_K2_per_mol_of_atoms": 2.68, "density_g_per_cm3": 6.41, "volume_Å3_per_atom": 26.65, "magnetic_order": "none", "dimensions_of_bonding": 3, "is_polar": false, "nearest_neighbours_Å": {"La–Ga": 3.23, "La–Zn": 3.23}, "neighbours": {"La1": "4 Ga at 3.26 Å, 4 Zn at 3.32 Å and 6 La (4 at 3.74 and 2 at 3.76 Å)", "La2": "6 Zn (2 at 3.23 and 4 at 3.26 Å), 2 Ga at 3.23 Å and 6 La (2 at 3.74, 2 at 3.76 and 2 at 3.81 Å)", "Zn": "8 La (2 at 3.23, 4 at 3.26 and 2 at 3.32 Å)", "Ga": "8 La (4 at 3.23 and 4 at 3.26 Å) [cube]"}, "shortest_distances_of_other_pairs_Å": {"Zn–Zn": 3.66, "Ga–Ga": 3.76, "Zn–Ga": 3.81}, "lowest_mixture_of_other_formulas": [{"formula": "La5Ga3", "space_group": "P4/ncc", "share_of_atoms": 0.444, "formation_energy_eV_per_atom": -0.557, "structure_is_from": "the Materials Project"}, {"formula": "LaZn2", "space_group": "Imma", "share_of_atoms": 0.333, "formation_energy_eV_per_atom": -0.4, "structure_is_from": "the Materials Project"}, {"formula": "LaZn", "space_group": "Pm-3m", "share_of_atoms": 0.222, "formation_energy_eV_per_atom": -0.329, "structure_is_from": "the Materials Project"}], "energy_above_that_mixture_meV_per_atom": 28}, "repeats": [{"of": "relaxation and ground state", "report": ["VASP relaxed La₃Zn₂Ga again in r²SCAN, from our DFT code's structure but with its own starting spins, with VASP's own PAW files and energies of the elements. Our DFT code's values are in brackets.", "It has space group Cmmm, with a = 5.313 Å (5.325 Å), b = 15.944 Å (15.958 Å), c = 3.761 Å (3.763 Å), and no atom shifted by more than 0.006 Å within the cell.", "Formation energy: −0.430 eV per atom (−0.426).", "Volume: 26.55 Å³ per atom (26.65).", "Gap: 0.00 eV (0.00)."], "run_times": {"this_calculation": ["The learned potential PET-OMat, finite-difference Hessian to precondition DFT's relaxation, 2 runs (6 atoms): 12 to 18 s each on 4 vCPUs (Intel Xeon)."]}}], "notes_on_the_results": {"notes": ["The relaxed crystal is itself among the listed phases, one from Alexandria.", "No lower state came from starting with parallel or opposed spins."]}, "run_times": {"relaxation_and_ground_state": ["The learned potential PET-MAD, first guess at the structure, which DFT may not use (6 atoms): 16 s on 4 vCPUs (Intel Xeon).", "Our DFT code, r²SCAN single point, 9 runs (6 atoms): from 8 s (288 k-points, light settings) to 36 s (288 k-points, spin-polarised, light settings) on 4 vCPUs (AMD EPYC), summing to 2.6 min.", "Our DFT code, r²SCAN single point, 4 runs (12 atoms, 144 k-points, spin-polarised, light settings): 9 to 11 s each on 16 vCPUs (AMD EPYC), summing to 40 s.", "Our DFT code, r²SCAN relaxation (6 atoms, 240 k-points, 5 steps): 19 s on 4 vCPUs (AMD EPYC).", "Our DFT code, r²SCAN relaxation (6 atoms, 560 k-points, 4 steps): 11 s on 16 vCPUs (AMD EPYC).", "Our DFT code, r²SCAN single point with band energies (6 atoms, 288 k-points, bands at 236 k-points): 12 s on 16 vCPUs (AMD EPYC).", "Together these used 30 vCPU-minutes."]}}